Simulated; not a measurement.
{"formula": "Cu2B2Se3S", "space_group": "C2", "property": "spontaneous polarisation and its reversal", "method": {"name": "r²SCAN, with a search for a non-polar structure from which the Berry phase could be followed, at 0 K", "program": "The DFT code, with our own scripts for that search", "known_error": "The error of these figures isn't known, since our tests against measurement counted no such run."}, "notes": ["Of six far references that were found, DFT was given only the two that a learned potential, PET-OMat, chose after relaxing each itself. No value here is the potential's.", "References were sought only in the crystal's primitive cell. An antipolar order that needs a larger cell wasn't tried, and could lie far lower, even below the crystal.", "The search can miss a real ferroelectric, as in our tests it did NaNO₂, which reverses by turning its groups.", "The remaining notes are on the crystal's structure and ground state.", "r²SCAN puts Cu's and Ag's filled d levels too high, so such a compound's gap is typically 0.6 to 1.1 eV too narrow, and can close."], "caution": "Some of these results are doubtful; see the notes after them.", "values": {"spontaneous_polarisation_μC_per_cm2": null, "switching_barrier_upper_bound_meV_per_atom": null, "polar_well_depth_upper_bound_meV_per_atom": null, "ideal_switching_field_upper_bound_MV_per_cm": null}, "structure": {"cell": {"a": 10.737, "b": 5.263, "c": 5.166, "beta": 117.81}, "sites": [["Cu", "4c", 0.1166, 0, 0.8531], ["B", "4c", 0.1214, 0.4779, 0.3818], ["Se", "2a", 0, 0.6847, 0], ["Se", "4c", 0.2494, 0.233, 0.2929], ["S", "2b", 0, 0.29, 0.5]], "relaxed_in": "r²SCAN", "starting_structure": "a calculated one from the Open Quantum Materials Database"}, "ground_state": {"method": "r²SCAN", "program": "dft", "energy_above_hull_meV_per_atom": 43, "magnetic_order": "none"}, "notes_on_the_results": {"notes": ["This run failed a check, so its figures are only in these notes, as calculated, and aren't given as values. The non-polar structure that was found is so distant that, without a firm path to it, it says little of the polar well.", "No polarisation or barrier is given. The reference is a non-polar structure halfway to the reversed crystal, but it has no gap, or one under 0.15 eV, in r²SCAN (whose gaps are usually too narrow). Each atom is taken straight to a nearby place of its kind in the reversed copy, so routes on which a group turns far, and most on which layers slide, aren't tried.", "Relaxed with its symmetry held, the reference has space group C2/m, and came out 413 meV per atom above the crystal.", "With its own axes and origin, it has a = 10.766 Å, b = 5.046 Å, c = 5.189 Å and beta = 112.16°, with Cu at 4i (0.2637, 0, 0.2881), B at 4i (0.0557, 0, 0.6578), Se at 2a (0, 0, 0), Se at 4i (0.2506, 0, 0.7667) and S at 2d (0, 0.5, 0.5).", "Another reference, in space group C222, lies 736 meV per atom above the crystal. It gives no polarisation, since it has no gap, or one under 0.15 eV, in r²SCAN (whose gaps are usually too narrow).", "The reference lies so high that it says little of how firmly the crystal is polar, and no depth is given for the polar well.", "The search found only far references, which take a large shear, or a shift of over 1.2 Å for some atom or 0.56 Å as a root mean square. A real crystal may well not switch by so long a route."]}, "run_times": {"this_property": ["The learned potential PET-OMat, screening of polarisation-switching paths (8 atoms, 6 paths): 30 s on 4 vCPUs (AMD EPYC).", "r²SCAN relaxation, 2 runs (8 atoms): 25 s (96 k-points, 12 steps) and 35 s (72 k-points, 17 steps) on 4 vCPUs (AMD EPYC).", "r²SCAN relaxation, 4 runs (8 atoms): from 11 s (288 k-points, 6 steps) to 25 s (720 k-points, 9 steps) on 16 vCPUs (AMD EPYC), summing to 77 s.", "r²SCAN single point (8 atoms, 750 k-points): 12 s on 16 vCPUs (AMD EPYC).", "r²SCAN single point (8 atoms, 720 k-points): 29 s on 4 vCPUs (AMD EPYC).", "Together these used 32 vCPU-minutes."]}}